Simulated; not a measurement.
{"formula": "Fe3Rh12Al", "space_group": "P4/mmm", "property": "magnetocrystalline anisotropy and orbital moments", "method": {"name": "r²SCAN with spin–orbit coupling, in the projected form, by second variation, summed by tetrahedra", "program": "dft", "known_error": "On 20 ferromagnetic metals in our tests, given their measured structures and orders, it had the measured easy direction for 16 and the anisotropy constant within a factor of two for 10, but another order can reverse its sign. r²SCAN has no unique form for spins that can tilt. On 60 random magnets with small cells, in the DFT code but with smearing, older PAW data and coarser k-meshes, the spin–orbit part in its multicollinear form, which we trust less, differed from the projected form's by a median of 21%, and had the other sign for 6. In the projected form, second variation came within 10% of self-consistent runs for 56 of the 58 of those that had both."}, "notes": ["The anisotropy is for 0 K, and includes the dipolar energy. We haven't tested the orbital moments against measurements.", "The remaining notes are on the crystal's structure and ground state.", "r²SCAN puts the magnetic metals Cr, Fe and Co too low in energy beside many of their compounds, so one that has been made can seem unstable, most of all where that element is among its competing phases.", "r²SCAN can give a metal moments that are too large, or that the real one lacks, and can choose the wrong order."], "caution": "The crystal's structure or ground state is in some doubt; see the notes after the results.", "values": {"anisotropy_constant_MJ_per_m3": -0.79, "anisotropy_energy_meV_per_magnetic_atom": -0.35, "easy_plane_at_right_angles_to": "c", "direction_is_clear_of_the_k_point_error": true, "field_that_turns_it_out_of_the_plane_T": 8.7, "spin_magnetisation_T": 0.23, "orbital_moments_μB": {"spins along c": {"Fe1": 0.059, "Fe2": 0.061, "Rh1": 0.01, "Rh2": -0.004, "Rh3": 0.01, "Rh4": 0.018, "Rh5": 0.012}, "spins along a": {"Fe1": 0.06, "Fe2": 0.056, "Rh1": 0.012, "Rh2": 0.001, "Rh3": 0.014, "Rh4": 0.019, "Rh5": 0.013}}}, "structure": {"cell": {"a": 3.784, "c": 15.106}, "sites": [["Fe", "1a", 0, 0, 0], ["Fe", "2g", 0, 0, 0.2506], ["Rh", "1c", 0.5, 0.5, 0], ["Rh", "1d", 0.5, 0.5, 0.5], ["Rh", "2h", 0.5, 0.5, 0.249], ["Rh", "4i", 0, 0.5, 0.1247], ["Rh", "4i", 0, 0.5, 0.3736], ["Al", "1b", 0, 0, 0.5]], "relaxed_in": "r²SCAN", "starting_structure": "a calculated one from the Alexandria database"}, "ground_state": {"method": "r²SCAN", "program": "dft", "energy_above_hull_meV_per_atom": 44, "magnetic_order": "ferrimagnetic", "kind_of_order_is_decided_in_this_method": false}, "notes_on_the_results": {"notes": ["In the calculated order, spins are opposed in half of the Fe1–Fe2 pairs at 3.79 Å and in none of the Fe1–Fe1 pairs at 5.35 Å. An element's sites are numbered as they come in the structure. The real crystal's pattern can be another.", "Spin–orbit coupling is added to the collinear state by second variation. In r²SCAN the spin moments within atomic spheres are Fe1 3.37; Fe2 ±3.35; Rh1 0.29; Rh3 0.34 and −0.26; Rh4 0.38 and 0.00; Rh5 0.21 and −0.24 μB. The magnetic atoms are taken to be those of Fe1 and Fe2.", "The spins lie in the plane at right angles to c. Along c they cost 0.355 meV per magnetic atom more, so K = −0.79 MJ/m³, to within about 0.03 from the k-points and how they are summed.", "In meV per magnetic atom, the energy along a less that along c is made of −0.243 from spin–orbit coupling in second variation with smearing, −0.019 from removing the smearing and −0.093 from the dipolar fields between the atoms (without a sample's shape). Half the change in each element's spin–orbit energy is Fe +0.079, Rh −0.309, Al +0.000. That splits what two elements cause together equally between them, and would add up to the first part if second order were exact.", "Orbital moments are means over a site's atoms, projected on orthogonalised (Löwdin) atomic orbitals, in second variation, and positive where parallel to the atom's spin.", "As a magnet it has no easy axis, and so no magnetic hardness.", "The dipolar part is summed over the spin density of the run without spin–orbit coupling. It leaves out each atom's field on itself, taking an atom to be all the points that lie nearest to it.", "In its projected form, r²SCAN sees the spin density only along the direction that is being tested, so a tilt of the spins away from that direction has no exchange field.", "The finest k-mesh has 5,400 points. The directions' energies are summed on it by tetrahedra, which have no smearing but converge more slowly with the k-mesh. The density, the spin and orbital moments and the elements' shares have a Gaussian smearing of 0.1 eV. The PAW data and the cutoff, of 561 eV, are the defaults of the DFT code.", "The remaining notes are on the crystal's structure and ground state.", "The magnetic order is undecided, since the lowest states are too close to rank with confidence.", "In its magnetic order, a distortion shifts atoms by up to 0.01 Å, which is averaged out in the structure that is given."]}, "run_times": {"this_property": ["r²SCAN single point (16 atoms, 200 k-points, spin-polarised): 66 s on 8 vCPUs (Intel Xeon).", "NumPy and SciPy, dipolar sum over the spin density: 9 s on 8 vCPUs (Intel Xeon).", "r²SCAN single point with force-theorem magnetic anisotropy, continued from the converged state, 2 runs (16 atoms, 200 k-points, spin-polarised): 9.6 min (1,600-point k-mesh for the non-self-consistent bands) and 19 min (5,400-point k-mesh for the non-self-consistent bands) on 8 vCPUs (Intel Xeon).", "Together these used 4.0 vCPU-hours."]}}